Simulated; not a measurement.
{"formula": "YPaS4", "space_group": "C2/m", "property": "effective masses", "method": {"name": "r²SCAN+rVV10 without spin–orbit coupling or phonons, as the bare bands' conductivity masses, averaged over each edge's carriers at 300 K", "program": "The DFT code and BoltzTraP2 26.3.1"}, "notes": ["The layers lie in the bc plane.", "A carrier's mass is the harmonic mean over directions.", "The distance to the next band is the least at one k-point, among the states within 0.1 eV of the edge.", "Values are capped at 50 mₑ. A heavier mass is only rough, and the interpolation's noise can make it far too light.", "In reality an actinide's 5f bands are much changed by spin–orbit coupling and by correlation, which are left out, so the figures for any edge that is made of them are only a rough guide.", "Coordinates of k are in the reciprocal axes of the conventional cell.", "The remaining notes are on the crystal's structure and ground state.", "Few compounds of Pa have been made, so a missing competing phase is likelier than usual.", "The gap in r²SCAN+rVV10 is typically 20 to 30% too narrow, by our tests.", "With spin–orbit coupling a gap in r²SCAN+rVV10 is usually too narrow, so it needn't be nearer the real one than the gap without."], "caution": "Some of these results are doubtful; see the notes after them.", "values": {"electron_mass_mₑ": 5.1, "electron_masses_by_direction_mₑ": {"along b": 2.6, "at 3° from c": 5.3, "at 3° from the normal to the bc plane": "over 50"}, "electron_mass_within_layers_mₑ": 3.5, "electron_density_of_states_mass_mₑ": 9.0, "effective_density_of_conduction_states_at_300_K_per_cm3": 6.8e+20, "conduction_bottom_at": "zone-boundary point k = (1, 0, −0.5)", "distance_to_the_next_conduction_band_eV": 0.0, "hole_mass_mₑ": 0.89, "hole_masses_by_direction_mₑ": {"at 3° from the normal to the ab plane": 0.55, "along b": 0.87, "at 3° from a": 2.6}, "hole_mass_within_layers_mₑ": 0.79, "hole_density_of_states_mass_mₑ": 1.1, "effective_density_of_valence_states_at_300_K_per_cm3": 2.9e+19, "valence_top_at": "zone-boundary point k = (1, 0, −0.5)", "distance_to_the_next_valence_band_eV": 0.77}, "structure": {"cell": {"a": 13.588, "b": 4.046, "c": 6.868, "beta": 121.12}, "sites": [["Y", "2a", 0, 0, 0], ["Pa", "2d", 0, 0.5, 0.5], ["S", "4i", 0.1202, 0, 0.7772], ["S", "4i", 0.3824, 0, 0.7013]], "relaxed_in": "r²SCAN+rVV10", "starting_structure": "a calculated one from the Alexandria database"}, "ground_state": {"method": "r²SCAN+rVV10", "program": "dft", "energy_above_hull_meV_per_atom": 53, "magnetic_order": "none"}, "notes_on_the_results": {"notes": ["Electrons, whose edge lies at the zone-boundary point k = (1, 0, −0.5): 2.57 mₑ along b, 5.35 at 3° from c and 57 at 3° from the normal to the bc plane, with a harmonic mean of 5.06. Within the layers the mass runs from 2.57 mₑ along b to 5.36 along c, with a harmonic mean of 3.48. Their density-of-states mass, with all bands and valleys, is 9.00 mₑ. At the edge's own wavevector, the next band lies 0.19 eV higher. Among the states within 0.1 eV of the edge, that vertical distance falls to zero.", "HSE06 puts the conduction bottom at zone-boundary point k = (0.5, 0.5, 0), so the electrons' masses may differ from these."], "on_the_method": {"known_error": "We have no test on bands as narrow as its electrons', whose masses depend strongly on the functional, and whose real carriers often hop as small polarons."}}, "run_times": {"this_property": ["r²SCAN+rVV10 single point with band energies (6 atoms, 60 k-points, bands at 95 k-points): 17 s on 4 vCPUs (Intel Xeon).", "r²SCAN+rVV10 single point with band energies, 4 runs (6 atoms, 60 k-points): from 5 s (bands at 320 k-points) to 8 s (bands at 280 k-points) on 16 vCPUs, summing to 26 s.", "BoltzTraP2, band interpolation and Boltzmann transport (6 atoms, 6 bands, 608 irreducible k-points): 8 s on 4 vCPUs (Intel Xeon).", "Together these used 8.6 vCPU-minutes."]}}